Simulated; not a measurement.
{"formula": "Na3Ba2NpO6", "space_group": "C2/m", "property": "Mössbauer parameters", "of": {"nucleus": "237Np"}, "method": {"name": "r²SCAN", "program": "dft", "known_error": "In our tests its isomer shifts missed 6 measured ones by 6 mm/s on average, of a range of 92."}, "notes": ["The parameters are for atoms at rest. They are calculated with harder PAW data than usual. Velocities are for the γ ray of 59.54 keV. They are calculated without the U, on the structure and in the magnetic order that r²SCAN+U gave. The coupling is eQVzz, for the ground level's tabulated quadrupole moment Q of +3886 mb (Stone, IAEA, INDC(NDS)-0833, 2021).", "The isomer shift is against NpAl₂, from the density at the nucleus by a straight line that is fitted to the measured shifts of 6 sites. So few sites, of which only one is in a metal, make the known error itself unsure. The one of Np(VI) was missed by 16 mm/s when it was left out of the fit. We haven't compared this nucleus's calculated couplings with measured ones.", "Spin–orbit coupling is left out, which can move the gradients at and beside Np. In our tests it moved some heavy elements' by next to nothing, and Bi's in Bi₂Se₃ by over half.", "The gradients are those of the magnetic state, whose order, uneven filling of the orbitals or slight distortion can give a site a gradient or an asymmetry that the structure's symmetry forbids.", "The remaining notes are on the crystal's structure and ground state.", "The ground state's moments on neptunium are the spins alone, without the orbital moments that spin–orbit coupling brings. The real moments on neptunium, and their order, may be quite different, or they may vanish.", "With spin–orbit coupling a gap in r²SCAN+U is usually too narrow, so it needn't be nearer the real one than the gap without.", "r²SCAN+U can choose the wrong magnetic order, or give one to a crystal that really has none."], "caution": "The crystal's structure or ground state is in some doubt; see the notes after the results.", "structure": {"cell": {"a": 6.389, "b": 11.537, "c": 5.903, "beta": 109.73}, "sites": [["Na", "2a", 0, 0, 0], ["Na", "4g", 0, 0.3703, 0], ["Ba", "4h", 0, 0.1696, 0.5], ["Np", "2d", 0, 0.5, 0.5], ["O", "4i", 0.2748, 0, 0.7112], ["O", "8j", 0.2049, 0.3672, 0.724]], "relaxed_in": "r²SCAN+U (U = 1 eV on Np)", "starting_structure": "a calculated one from the Alexandria database"}, "values": {"sites": {"Np": {"isomer_shift_mm_per_s": -37, "quadrupole_coupling_mm_per_s": null}}}, "ground_state": {"method": "r²SCAN+U", "program": "dft", "energy_above_hull_meV_per_atom": 46, "magnetic_order": "ferromagnetic", "kind_of_order_is_decided_in_this_method": false}, "notes_on_the_results": {"notes": ["At Np the calculation gives a quadrupole coupling eQVzz of +22.72 mm/s, from Vzz = +11.6 at 46° to its shortest bond (to O) and η = 0.62, with Vzz in 10²¹ V/m².", "No quadrupole coupling is given as a value, since the f shell may be partly filled, and this calculation can't be relied on for which of its orbitals are filled.", "No hyperfine field is given, since at Np it usually comes mostly from the 5f electrons' orbital moment, which needs spin–orbit coupling.", "The remaining notes are on the crystal's structure and ground state.", "The magnetic order is undecided, since the lowest states are too close to rank with confidence.", "The gap depends on the order: in r²SCAN+U and on the same k-points, another state, with opposed spins and no net moment, has a gap that is 0.19 eV wider.", "The electrons with a U may settle in several states, and this is the lowest that a search found in this cell."]}, "run_times": {"this_property": ["r²SCAN single point (12 atoms, 40 k-points, spin-polarised): 45 s on 4 vCPUs (Intel Xeon).", "r²SCAN single point (12 atoms, 192 k-points, spin-polarised): 12 s on 16 vCPUs (AMD EPYC).", "r²SCAN single point with electric field gradients (12 atoms, 192 k-points, spin-polarised, 800 eV cutoff): 63 s on 16 vCPUs (Intel Xeon).", "Together these used 23 vCPU-minutes."]}}